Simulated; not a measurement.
{"formula": "ScNiCu2", "space_group": "I4/mmm", "property": "orbital make-up of the electronic states", "method": {"name": "r²SCAN, with Löwdin's projections of the states", "program": "our DFT code", "known_error": "In our tests on 61 crystals, our DFT code and VASP agreed within 0.05 eV on a centre and 1 point on a share nine times in ten, but another choice of orbitals often changes a share by 10 to 60% of itself, and typically moves a centre by 0.1 eV, or by 0.3 for an early metal's d and 0.7 for a metal's p."}, "notes": ["Our DFT code projects the states on free atoms' orbitals, made orthogonal by Löwdin's method, and our own script averages over energy, so counts and shares are approximate.", "A shell's centre is the mean energy of the middle 80% of its filled states, over all its element's atoms, and its marks are the means around their 10% and 90% points. Its count includes its share of the bonds, so a formally empty shell has one too.", "Energies are from the Fermi level, and states are counted down to −12 eV, or −17 for Sc 3d. A shell may have gaps between its marks, so its centre is a mean and needn't be a level. Weight in a distant band can pull a mark far out, and the centre too.", "Densities of states are of both spins, and are converged to about 5%, except beside narrow peaks and in dips. Those at the Fermi level are averaged over about 0.1 eV, so beside a steep edge they take in its tail.", "The d shell of Sc is wide enough to take in part of the neighbours' states, so its weight in the filled states and at the Fermi level can be too high."], "caution": "Some of these results are doubtful; see the notes after them.", "values": {"filled_shells": {"Sc 3d": {"electrons_per_atom": 2.1, "centre_eV": -2.66, "lower_mark_eV": -4.8, "upper_mark_eV": -0.6}, "Ni 3d": {"electrons_per_atom": 8.9, "centre_eV": -1.96, "lower_mark_eV": -3.5, "upper_mark_eV": -1.2}, "Cu 3d": {"electrons_per_atom": 9.7, "centre_eV": -3.37, "lower_mark_eV": -4.3, "upper_mark_eV": -2.2}}, "states_at_the_fermi_level_per_eV_per_atom": 0.43, "mean_states_per_eV_per_atom_in_ranges_from_the_fermi_level": {"−1.5 to 0 eV": 0.7, "−0.3 to 0 eV": 0.35, "0 to 0.3 eV": 0.42, "0 to 1.5 eV": 0.42}, "shares_at_the_fermi_level_percent": {"Sc 3d": 24, "Ni 3d": 14, "Cu 3d": 13, "the rest": 50}, "states_at_the_fermi_level_per_eV_per_atom_of_its_element": {"Sc 3d": 0.41, "Ni 3d": 0.23, "Cu 3d": 0.11}}, "structure": {"cell": {"a": 3.628, "c": 8.035}, "sites": [["Sc", "2a", 0, 0, 0], ["Ni", "2b", 0, 0, 0.5], ["Cu", "4d", 0, 0.5, 0.25]], "relaxed_in": "r²SCAN", "starting_structure": "a calculated one from the Alexandria database"}, "ground_state": {"method": "r²SCAN", "program": "our DFT code", "energy_above_hull_meV_per_atom": 58, "magnetic_order": "none"}, "notes_on_the_results": {"notes": ["Within 1.5 eV of the Fermi level the density of states, per eV and atom and averaged over about 0.1 eV, is highest (2.07) at the lower end of that range. Within 1.5 eV of the Fermi level it is lowest (0.28) at −0.40 eV.", "The rest of the states lies in shells that aren't named, such as most elements' outer s, or in no orbital, as between the atoms. At the Fermi level it is so large that the named shells are a poor description. Most metals' empty p shells aren't projected on, so their neighbours' counts and shares take in part of that weight."]}, "run_times": {"this_property": ["Our DFT code, r²SCAN single point with density of states (4 atoms, 11×11×11 k-mesh, 20×20×20 k-mesh for the density of states): 26 s on 4 vCPUs (AMD EPYC)."]}}